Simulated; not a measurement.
{"formula": "HfFe2", "space_group": "P6_3/mmc", "property": "magnetic moments under pressure", "method": {"name": "r²SCAN, from cells of slightly less and more volume with the shape and atoms relaxed, at 0 K", "program": "dft", "known_error": "In our tests of r²SCAN on three strongly magnetic metals, the net moment's fall with pressure was within 12% of the measured one in two of them, but three times too small in YFe₂, and in 29 crystals whose d ln m/d ln V was 1 or more, another meta-GGA found no magnetic order in half, and typically differed by a factor of two in the rest."}, "notes": ["The values leave out spin–orbit coupling.", "The remaining notes are on the crystal's structure and ground state.", "r²SCAN puts the magnetic metals Cr, Fe and Co too low in energy beside many of their compounds, so one that has been made can seem unstable, most of all where that element is among its competing phases.", "r²SCAN can give a metal moments that are too large, or that the real one lacks, and can choose the wrong order."], "structure": {"cell": {"a": 4.983, "c": 8.105}, "sites": [["Hf", "4f", "1/3", "2/3", 0.0614], ["Fe", "2a", 0, 0, 0], ["Fe", "6h", 0.8323, 0.6646, 0.25]], "relaxed_in": "r²SCAN", "starting_structure": "a calculated one from the Materials Project"}, "values": {"log_moment_slope_with_log_volume": 1.12, "hydrostatic_bulk_modulus_GPa": 150}, "ground_state": {"method": "r²SCAN", "program": "dft", "energy_above_hull_meV_per_atom": 12, "magnetic_order": "ferrimagnetic"}, "notes_on_the_results": {"notes": ["With 2% less and more volume (steps of 0.02 in ln V), and the shape and atoms relaxed, in the same magnetic order, the pressure changes by +3.12 and −2.87 GPa, which is a bulk modulus of 150 GPa. Each 1% of volume changes a by 0.33% and c by 0.34%.", "The integral of the spin density's size, which is 2.11 μB per atom, changes by −2.28% when squeezed and by +2.22% when stretched, so d ln m/d ln V is 1.12. The net moment changes by −0.055 and +0.054 μB per formula unit.", "The remaining notes are on the crystal's structure and ground state.", "The crystal lies 12 meV per atom above another structure of this formula, one from the Materials Project in space group Fd-3m."]}, "run_times": {"this_property": ["r²SCAN relaxation in a fixed cell, 5 runs (12 atoms, 600 k-points, spin-polarised): from 24 s (2 steps) to 35 s (3 steps) on 16 vCPUs (AMD EPYC), summing to 2.5 min."]}}